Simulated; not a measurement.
{"formula": "Sr2BeO3", "space_group": "Cmce", "property": "band gap", "method": {"name": "HSE06, without phonons or spin–orbit coupling, but for the values that name the coupling", "program": "dft", "known_error": "In our tests on four oxides of alkali or alkaline-earth metals to which it gave over 4 eV, HSE06 was 1.0 to 1.7 eV narrower than the measured band gap."}, "notes": ["Coordinates of k are in the reciprocal axes of the conventional cell.", "In hindsight, the tests on four oxides probably overstate HSE06's error by about a fifth, since for Li₂O and CaO they set its indirect gap against a measured one that is probably direct. With its direct gaps for those two, HSE06 is about 0.8 to 1.35 eV too narrow."], "values": {"band_gap_eV": 5.5, "gap_type": "indirect", "valence_top_at": "Γ", "conduction_bottom_at": "zone-boundary point k = (0, 1, 0)", "least_direct_gap_eV": 5.63, "least_direct_gap_at": "zone-boundary point k = (0, 1, 0)", "band_gap_with_spin_orbit_eV": 5.5}, "structure": {"cell": {"a": 5.264, "b": 10.491, "c": 11.51}, "sites": [["Sr", "8f", 0, 0.0586, 0.1487], ["Sr", "8f", 0, 0.1463, 0.5769], ["Be", "8f", 0, 0.2446, 0.3308], ["O", "8e", 0.25, 0.2693, 0.25], ["O", "8f", 0, 0.0822, 0.3666], ["O", "8f", 0, 0.1584, 0.9479]], "relaxed_in": "r²SCAN", "starting_structure": "a calculated one from the Alexandria database"}, "ground_state": {"method": "r²SCAN", "program": "dft", "energy_above_hull_meV_per_atom": 15, "band_gap_eV": 4.5, "magnetic_order": "none"}, "notes_on_the_results": {"notes": ["Spin–orbit coupling doesn't change the gap in r²SCAN on this structure, and so is taken not to change HSE06's."]}, "run_times": {"this_property": ["HSE06 single point with band energies (24 atoms, 24 k-points, bands at 6 k-points): 37 s on 16 vCPUs (AMD EPYC).", "r²SCAN+SOC single point with band energies (24 atoms, 30 k-points, with a search for the band edges over many further k-points): 26 s on 16 vCPUs (Intel Xeon).", "Together these used 17 vCPU-minutes.", "Of these, the runs added for a study of the band edges with spin–orbit coupling (methods run: r²SCAN+SOC) used 6.9 vCPU-minutes.", "A calculation may also rest on runs that weren't added for it."]}}